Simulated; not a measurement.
{"material": "P-3m1 Ta₂C(0001) on Fm-3m Cu(111)", "family": "joints between two conductors", "design": {"substrate": "Cu", "film": "Ta2C", "fit": 1}, "method": "One abrupt interface between two stoichiometric slabs in vacuum, at 0 K, with the film strained to the substrate. Indices are on the axes of each space group's standard setting. Each crystal was relaxed beforehand in r²SCAN+rVV10 in VASP. The learned potential PET-MAD ranked its faces and endings, and with D3 chose the arrangement, and but for magnetic metals and some other magnets set the film's thinning and inner displacements and each slab's far face, which DFT holds as they are. r²SCAN+rVV10 in our DFT code (PAW, 480 eV, dipole correction) relaxed up to 6 Å on each side of the interface, and the same atoms of each slab alone, for up to three pairs of endings. The values are those of the pair with the highest work of separation less the cost of its two cuts, which is the potential's less what the bare slabs gain in DFT.", "check_against_measurements": {"summary": "The works were compared with published values for 30 pairs. The 6 pairs of solid elements, whose values rest on estimated surface energies, were 0.27 J/m² off (root mean square), but the 24 of a metal on a carbide, nitride or boride, mostly measured as liquid drops and then raised by 28% (the median by which the solid metals' calculated surface energies exceed their liquids' measured surface tensions), were 1.3 J/m² too high on average, and their differences hardly beat predicting none (1.15 against 1.26 J/m²). The work functions of 41 faces, nearly all of elements, were 0.31 eV off, and 0.11 eV too low on average. Works between other compounds, and the distance, are unchecked. About a fifth of the library was added after this comparison: most of its magnets, ordered alloys and semimetals, every crystal of over 24 atoms, and those with Pr, Nd or a noble gas.", "properties": {"work of separation": {"bar": "missed, with an error in a change of 1.18 J/m², against a bar of 0.45 and 1.44 for predicting no change", "least_change_taken_as_resolved": "1.45 J/m²"}, "contact potential": {"bar": "missed, with an error in a change of 0.41 eV, against a bar of 0.30 and 0.82 for predicting no change", "least_change_taken_as_resolved": "0.45 eV"}}}, "warnings": ["Nothing tests how far the two crystals would react in time, or whether this interface could be grown. Other faces, endings or oxygen contents can give very different values."], "substrate": {"formula": "Cu", "space_group": "Fm-3m", "lattice_lengths_A": [3.569, 3.569, 3.569], "face": "(111)", "cells_in_the_ending": 1, "outer_planes_before_relaxing": "Cu, Cu at 2.1 Å", "bare_work_function_eV": 4.94}, "film": {"formula": "Ta2C", "space_group": "P-3m1", "lattice_lengths_A": [3.103, 3.103, 4.935], "face": "(0001)", "cells_in_the_ending": 1, "outer_planes_before_relaxing": "Ta, C at 1.3 Å, Ta at 2.5 Å", "on_the_relaxed_bare_face": "each element's outermost atom lies at a depth of 0.0 Å for Ta and 1.2 Å for C", "note": "The lattice lengths are the unstrained crystal's, and the bare levels the strained film's.", "bare_work_function_eV": 5.06}, "fit": "9 cells of Ta₂C(0001) on 13 of Cu(111), with [1-210] along [3-41], in 71.7 Å² and 159 atoms; the film is strained by −2.2% and −2.2% in the plane and +1.7% along its normal", "values": {"work_of_separation_J_per_m2": 4.5, "shortest_distance_across_A": 2.5, "contact_potential_eV": 0.13}, "standard_errors": {}, "definitions": {"work_of_separation_J_per_m2": "The energy to part the interface into two relaxed slabs, with the film still strained.", "shortest_distance_across_A": "The shortest distance between an atom of the substrate and one of the film.", "contact_potential_eV": "The film's work function less the substrate's, on the bare faces that join."}, "search": ["the learned potential PET-MAD, with D3's dispersion, relaxed 32 placings, and has a work of separation of 4.85 J/m² for this one", "Ta₂C ends, before relaxing and in one cell of its face, in Ta, C at 1.3 Å, Ta at 2.5 Å"], "other_endings": [], "bonding": "shortest distance across 2.50 Å (Ta–Cu, the film's atom first); contacts within 1.17 times their covalent radii and 0.7 Å of both atoms' shortest: Ta–Cu 43.2 per nm² at 2.50–3.02 Å", "structure": {"cell_A": [[-2.524, 8.743, 0.0], [-6.31, -6.557, 0.0], [0.0, 0.0, 38.4]], "symbols": "Cu Cu Cu Cu Cu Cu Cu Cu Cu Cu Cu Cu Cu Cu Cu Cu Cu Cu Cu Cu Cu Cu Cu Cu Cu Cu Cu Cu Cu Cu Cu Cu Cu Cu Cu Cu Cu Cu Cu Cu Cu Cu Cu Cu Cu Cu Cu Cu Cu Cu Cu Cu Cu Cu Cu Cu Cu Cu Cu Cu Cu Cu Cu Cu Cu Cu Cu Cu Cu Cu Cu Cu Cu Cu Cu Cu Cu Cu Ta C Ta Ta C Ta Ta C Ta Ta C Ta Ta C Ta Ta C Ta Ta C Ta Ta C Ta Ta C Ta Ta C Ta Ta C Ta Ta C Ta Ta C Ta Ta C Ta Ta C Ta Ta C Ta Ta C Ta Ta C Ta Ta C Ta Ta C Ta Ta C Ta Ta C Ta Ta C Ta Ta C Ta Ta C Ta Ta C Ta Ta C Ta", "substrate_atoms": 78, "positions_from_the_learned_potential_A": [[-3.79, -3.65, 6.68], [-5.05, -2.92, 8.71], [-5.04, -4.37, 10.74], [-3.76, -3.65, 12.76], [-4.99, -2.89, 14.72], [-4.79, -4.14, 16.87], [-5.05, -1.46, 6.68], [-6.31, -0.73, 8.71], [-6.3, -2.18, 10.74], [-5.04, -1.44, 12.75], [-6.35, -0.71, 14.73], [-6.28, -2.21, 16.6], [-6.31, 0.72, 6.68], [-7.57, 1.45, 8.71], [-7.57, 0.0, 10.74], [-6.31, 0.75, 12.76], [-7.57, 1.42, 14.86], [-7.79, -0.27, 16.9], [-2.52, -1.46, 6.68], [-3.79, -0.73, 8.71], [-3.78, -2.18, 10.74], [-2.52, -1.44, 12.8], [-3.8, -0.64, 14.81], [-3.87, -1.86, 16.89], [-3.79, 0.72, 6.68], [-5.05, 1.45, 8.71], [-5.04, 0.0, 10.74], [-3.77, 0.75, 12.78], [-5.06, 1.48, 14.82], [-5.38, 0.09, 16.86], [-5.05, 2.91, 6.68], [-6.31, 3.64, 8.71], [-6.3, 2.19, 10.74], [-5.04, 2.92, 12.77], [-6.27, 3.65, 14.83], [-6.38, 2.29, 16.92], [-1.26, 0.72, 6.68], [-2.52, 1.45, 8.71], [-2.52, 0.0, 10.74], [-1.25, 0.73, 12.81], [-2.49, 1.49, 14.87], [-2.5, 0.13, 16.94], [-2.52, 2.91, 6.68], [-3.79, 3.64, 8.71], [-3.78, 2.19, 10.74], [-2.53, 2.91, 12.76], [-3.79, 3.63, 14.83], [-3.86, 2.1, 16.93], [-3.79, 5.1, 6.68], [-5.05, 5.82, 8.71], [-5.04, 4.37, 10.74], [-3.8, 5.1, 12.78], [-5.07, 5.86, 14.86], [-4.92, 4.4, 16.93], [-7.57, 2.91, 6.68], [-6.31, -5.11, 8.71], [-8.83, 2.19, 10.74], [-7.56, 2.9, 12.79], [-6.22, -5.12, 14.83], [-8.76, 2.09, 16.95], [-6.31, -3.65, 6.68], [-1.26, 3.64, 8.71], [-1.26, 2.19, 10.74], [-6.29, -3.65, 12.75], [-1.26, 3.6, 14.73], [-0.94, 2.1, 16.91], [-7.57, -1.46, 6.68], [-2.52, 5.82, 8.71], [-2.52, 4.37, 10.74], [-7.58, -1.46, 12.75], [-2.58, 5.78, 14.82], [-2.43, 4.04, 16.88], [-2.52, 7.28, 6.68], [-1.26, -0.73, 8.71], [-3.78, 6.56, 10.74], [-2.53, 7.29, 12.8], [-1.26, -0.71, 14.88], [-3.89, 6.57, 16.95], [-2.57, 0.52, 31.72], [-2.99, -1.18, 30.43], [-4.25, 0.04, 29.14], [-2.57, 0.52, 26.7], [-2.99, -1.18, 25.42], [-4.25, 0.03, 24.14], [-2.58, 0.51, 21.71], [-2.99, -1.2, 20.42], [-4.23, 0.04, 19.15], [-5.52, 1.25, 31.72], [-5.94, -0.45, 30.43], [-7.2, 0.77, 29.14], [-5.52, 1.25, 26.7], [-5.94, -0.45, 25.42], [-7.2, 0.76, 24.14], [-5.52, 1.24, 21.7], [-5.93, -0.45, 20.4], [-7.18, 0.79, 19.15], [-8.46, 1.98, 31.72], [-2.57, 6.84, 30.43], [-1.31, -0.69, 29.14], [-8.46, 1.98, 26.7], [-2.57, 6.83, 25.42], [-1.31, -0.69, 24.14], [-8.47, 1.98, 21.71], [-2.56, 6.84, 20.42], [-1.31, -0.69, 19.17], [-3.41, 3.44, 31.72], [-3.83, 1.74, 30.43], [-5.09, 2.95, 29.14], [-3.41, 3.44, 26.7], [-3.83, 1.73, 25.42], [-5.09, 2.95, 24.14], [-3.41, 3.43, 21.7], [-3.83, 1.73, 20.44], [-5.1, 2.95, 19.17], [-6.36, 4.17, 31.72], [-6.78, 2.47, 30.43], [-5.51, -5.06, 29.14], [-6.36, 4.16, 26.7], [-6.78, 2.46, 25.42], [-5.52, -5.07, 24.14], [-6.37, 4.16, 21.7], [-6.78, 2.47, 20.44], [-5.53, -5.09, 19.15], [-6.78, -3.85, 31.72], [-0.89, 1.01, 30.43], [-2.15, 2.22, 29.14], [-6.78, -3.85, 26.7], [-0.89, 1.01, 25.42], [-2.15, 2.22, 24.14], [-6.78, -3.85, 21.69], [-0.9, 1.01, 20.42], [-2.18, 2.22, 19.16], [-4.26, 6.35, 31.72], [-4.67, 4.65, 30.43], [-3.41, -2.88, 29.14], [-4.25, 6.35, 26.7], [-4.67, 4.65, 25.42], [-3.41, -2.88, 24.14], [-4.25, 6.35, 21.71], [-4.67, 4.65, 20.45], [-3.4, -2.92, 19.16], [-4.68, -1.66, 31.72], [-5.09, -3.36, 30.43], [-6.36, -2.15, 29.14], [-4.67, -1.66, 26.7], [-5.09, -3.37, 25.42], [-6.36, -2.15, 24.14], [-4.68, -1.67, 21.69], [-5.1, -3.37, 20.4], [-6.36, -2.15, 19.11], [-7.62, -0.93, 31.72], [-1.73, 3.92, 30.43], [-2.99, 5.14, 29.14], [-7.62, -0.94, 26.7], [-1.73, 3.92, 25.42], [-2.99, 5.13, 24.14], [-7.61, -0.94, 21.69], [-1.73, 3.93, 20.41], [-3.01, 5.15, 19.15]], "relaxed_positions_A": [[-3.79, -3.65, 6.68], [-5.05, -2.92, 8.71], [-5.04, -4.37, 10.74], [-3.77, -3.64, 12.78], [-5.01, -2.88, 14.74], [-4.76, -4.07, 16.91], [-5.05, -1.46, 6.68], [-6.31, -0.73, 8.71], [-6.3, -2.18, 10.74], [-5.04, -1.43, 12.76], [-6.36, -0.69, 14.74], [-6.31, -2.18, 16.61], [-6.31, 0.72, 6.68], [-7.57, 1.45, 8.71], [-7.57, 0.0, 10.74], [-6.31, 0.76, 12.78], [-7.57, 1.42, 14.91], [-7.85, -0.28, 16.95], [-2.52, -1.46, 6.68], [-3.79, -0.73, 8.71], [-3.78, -2.18, 10.74], [-2.52, -1.44, 12.83], [-3.81, -0.61, 14.85], [-3.93, -1.79, 16.93], [-3.79, 0.72, 6.68], [-5.05, 1.45, 8.71], [-5.04, 0.0, 10.74], [-3.78, 0.76, 12.8], [-5.07, 1.51, 14.87], [-5.46, 0.14, 16.91], [-5.05, 2.91, 6.68], [-6.31, 3.64, 8.71], [-6.3, 2.19, 10.74], [-5.05, 2.93, 12.79], [-6.28, 3.66, 14.86], [-6.4, 2.36, 16.98], [-1.26, 0.72, 6.68], [-2.52, 1.45, 8.71], [-2.52, 0.0, 10.74], [-1.26, 0.73, 12.83], [-2.49, 1.51, 14.92], [-2.48, 0.14, 17.0], [-2.52, 2.91, 6.68], [-3.79, 3.64, 8.71], [-3.78, 2.19, 10.74], [-2.55, 2.91, 12.78], [-3.8, 3.64, 14.86], [-3.88, 2.06, 16.99], [-3.79, 5.1, 6.68], [-5.05, 5.82, 8.71], [-5.04, 4.37, 10.74], [-3.81, 5.11, 12.8], [-5.1, 5.87, 14.91], [-4.87, 4.4, 16.98], [-7.57, 2.91, 6.68], [-6.31, -5.11, 8.71], [-8.83, 2.19, 10.74], [-7.56, 2.91, 12.81], [-6.22, -5.12, 14.86], [-8.77, 2.06, 17.0], [-6.31, -3.65, 6.68], [-1.26, 3.64, 8.71], [-1.26, 2.19, 10.74], [-6.3, -3.65, 12.76], [-1.27, 3.61, 14.75], [-0.89, 2.1, 16.95], [-7.57, -1.46, 6.68], [-2.52, 5.82, 8.71], [-2.52, 4.37, 10.74], [-7.59, -1.45, 12.77], [-2.6, 5.78, 14.86], [-2.42, 3.99, 16.92], [-2.52, 7.28, 6.68], [-1.26, -0.73, 8.71], [-3.78, 6.56, 10.74], [-2.53, 7.29, 12.83], [-1.26, -0.7, 14.91], [-3.95, 6.59, 17.0], [-2.56, 0.51, 31.75], [-2.98, -1.19, 30.46], [-4.24, 0.03, 29.17], [-2.55, 0.51, 26.73], [-2.98, -1.19, 25.45], [-4.24, 0.02, 24.17], [-2.56, 0.5, 21.72], [-2.98, -1.2, 20.45], [-4.21, 0.04, 19.17], [-5.5, 1.24, 31.75], [-5.92, -0.46, 30.46], [-7.18, 0.76, 29.17], [-5.5, 1.24, 26.73], [-5.92, -0.46, 25.45], [-7.18, 0.75, 24.17], [-5.5, 1.22, 21.71], [-5.92, -0.47, 20.42], [-7.17, 0.79, 19.18], [-8.45, 1.97, 31.75], [-2.55, 6.83, 30.46], [-1.29, -0.7, 29.17], [-8.44, 1.97, 26.73], [-2.55, 6.83, 25.45], [-1.29, -0.7, 24.17], [-8.45, 1.96, 21.72], [-2.55, 6.83, 20.45], [-1.29, -0.69, 19.21], [-3.4, 3.43, 31.75], [-3.82, 1.73, 30.46], [-5.08, 2.94, 29.17], [-3.4, 3.43, 26.73], [-3.82, 1.73, 25.45], [-5.08, 2.94, 24.17], [-3.39, 3.42, 21.71], [-3.82, 1.72, 20.47], [-5.08, 2.95, 19.2], [-6.34, 4.16, 31.75], [-6.76, 2.46, 30.46], [-5.5, -5.07, 29.17], [-6.34, 4.16, 26.73], [-6.76, 2.45, 25.45], [-5.5, -5.08, 24.17], [-6.35, 4.15, 21.71], [-6.76, 2.46, 20.47], [-5.51, -5.09, 19.18], [-6.76, -3.86, 31.75], [-0.87, 1.0, 30.46], [-2.13, 2.22, 29.17], [-6.76, -3.86, 26.73], [-0.87, 1.0, 25.45], [-2.13, 2.21, 24.17], [-6.77, -3.86, 21.69], [-0.88, 1.0, 20.45], [-2.16, 2.21, 19.18], [-4.24, 6.34, 31.75], [-4.66, 4.64, 30.46], [-3.4, -2.89, 29.17], [-4.24, 6.34, 26.73], [-4.66, 4.64, 25.45], [-3.4, -2.89, 24.17], [-4.24, 6.33, 21.71], [-4.66, 4.64, 20.47], [-3.37, -2.91, 19.17], [-4.66, -1.67, 31.75], [-5.08, -3.37, 30.46], [-6.34, -2.16, 29.17], [-4.66, -1.67, 26.73], [-5.08, -3.38, 25.45], [-6.34, -2.16, 24.17], [-4.67, -1.69, 21.69], [-5.09, -3.38, 20.41], [-6.35, -2.15, 19.11], [-7.6, -0.94, 31.75], [-1.71, 3.92, 30.46], [-2.97, 5.13, 29.17], [-7.6, -0.94, 26.73], [-1.71, 3.91, 25.45], [-2.98, 5.12, 24.17], [-7.6, -0.96, 21.69], [-1.71, 3.92, 20.42], [-2.99, 5.15, 19.16]], "largest_force_eV_per_A": 0.052}, "run_times": ["structure search with the learned potential PET-MAD and D3 (159 atoms): 243 s on 16 vCPUs (AMD EPYC).", "r²SCAN+rVV10 relaxation of a slab in our DFT code, 3 runs (78 to 159 atoms): 65 to 366 s each on 16 vCPUs (AMD EPYC).", "r²SCAN+rVV10 single point of a slab in our DFT code, 3 runs (78 to 159 atoms): 70 to 616 s each on 16 vCPUs (AMD EPYC, Intel Xeon)."]}